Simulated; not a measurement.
{"formula": "GeSb2Te4", "space_group": "R3m", "property": "point defect", "of": {"defect": "F on Te's site", "site": ["Te", "3a", 0, 0, 0.1081]}, "method": {"name": "HSE06 supercell at one k-point, with the atoms held where r²SCAN+rVV10 left them after a search in PBEsol, and corrected for its size", "program": "VASP 6.6.1, with our DFT code for the band gap and the permittivities, our DFT code for the step to the valence-band top, and pydefect 0.10.1 for the correction", "known_error": "Twenty donors' levels were 0.13 eV from measured ones on average, but the eight deeper than 0.1 eV were 0.3 off and the worst 1.2. Any check of this hybrid's levels against measurement, here or in the notes, used r²SCAN's step from the supercell's highest filled level to the valence-band top. None was repeated with the hybrid's own step, which is used here. That step is calculated in our DFT code, and is taken to be the same in VASP. At its one k-point the perfect supercell has relaxed to a structure that differs by 0.07 Å (root mean square) from the crystal's own cell. The band edges are that cell's, and the supercell's may differ, so the levels' places in the gap are less sure."}, "notes": ["Only the nearest neighbours are listed, so longer bonds may be left out.", "The remaining notes are on the crystal's structure and ground state.", "Without spin–orbit coupling, a narrow gap in r²SCAN+rVV10 of a compound of Sb, Te, Hg or Tl can be too wide as well as too narrow.", "With spin–orbit coupling a gap in r²SCAN+rVV10 is usually too narrow, so it needn't be nearer the real one than the gap without."], "caution": "Some of these results are doubtful; see the notes after them.", "values": {"host_band_gap_eV": 0.4, "stable_charges": [1, -1], "further_charges_may_be_stable": true, "transition_levels": [{"charges": "+1/-1", "above_valence_band_eV": 0.07, "below_conduction_band_eV": 0.33}]}, "structure": {"cell": {"a": 4.223, "c": 42.779}, "sites": [["Ge", "3a", 0, 0, 0], ["Sb", "3a", 0, 0, 0.2422], ["Sb", "3a", 0, 0, 0.4816], ["Te", "3a", 0, 0, 0.1081], ["Te", "3a", 0, 0, 0.3663], ["Te", "3a", 0, 0, 0.6164], ["Te", "3a", 0, 0, 0.8624]], "relaxed_in": "r²SCAN+rVV10", "starting_structure": "a calculated one from the Materials Project"}, "ground_state": {"method": "r²SCAN+rVV10", "program": "our DFT code", "energy_above_hull_meV_per_atom": 17, "magnetic_order": "none"}, "notes_on_the_results": {"notes": ["Charges from +1 to −1 were calculated, in a supercell of 49 atoms whose images lie 11.2 Å apart. There, at one mean-value k-point, away from Γ, VASP relaxed 13 defect structures with PBEsol, and then, with r²SCAN+rVV10, the best at each charge that the defect held. A relaxation stops, often at its first step in the second functional, once it is predicted to gain under 4 meV more in the first or 8 meV in the second, and that gain is counted. One that runs out of steps may have up to 50 meV left. The size correction (after Kumagai and Oba) uses a static permittivity of 23 to 141 by axis, from our DFT code's perturbation theory with r²SCAN. That functional gives this crystal a direct gap of only 0.33 eV, so the permittivity is a rough one, from a coarse k-mesh that avoids the points of high symmetry. Of three sites it is on the one that is lowest at a charge of +1, by 0.04 and 0.27 eV in PBEsol. Its other charges were started only there, and on another site its levels may differ. Of the four sites that Te has, only three were calculated.", "VASP then ran HSE06 on three of the defect's structures and on the perfect cell, with the atoms held. Those are the states that were stable in r²SCAN or might become so, and the hybrid hasn't tested any other charge. The valence-band top is the perfect cell's highest level, moved by HSE06's own step from its k-point to the true top, and the gap of 0.4 eV is HSE06's by our DFT code. Spin–orbit coupling is left out, and may narrow that gap by up to a few tenths of an eV. The step from the perfect cell's highest filled level to the valence-band top is 0.42 eV, by two HSE06 runs in our DFT code on r²SCAN+rVV10's structures: the perfect supercell at its one k-point, and the crystal's own cell on a k-mesh. Having only one k-point shifts that level, usually downwards through the exact exchange, and counting the step from it cancels that error.", "As the Fermi level rises through the gap, the defect's charge goes from +1 to −1. (+1/−1) lies 0.07 eV above the valence-band top and 0.33 eV below the conduction-band bottom. It takes more than one electron at once, but there the charge 0 lies 0.07 eV higher by a hydrogen-like estimate, so near that a negative U isn't shown.", "Counting from the valence-band top, the study from r²SCAN+rVV10's energies, in the same gap, has (0/−1) shallow, under 0.01 eV from the valence-band top by a hydrogen-like model.", "At a charge of +1, it has 3 Sb at 2.05 to 3.00 Å, where Te had 3 Sb at 2.98 Å, and lies 1.0 Å off the site. At a charge of −1, it has 2 Sb at 2.00 to 3.04 Å, where Te had 3 Sb at 2.98 Å (of which 1 Sb is now 3.19 Å away), and lies 1.0 Å off the site.", "A charge of 0 came out stable in r²SCAN, and here its energy is only an estimate, so the level that skips it may be false.", "The level (+1/−1) lies so near the valence-band top that the charge +1 may not be stable.", "The remaining notes are on the crystal's structure and ground state.", "The crystal's relaxation moved far from the starting structure.", "Another structure of this formula, one from Alexandria in space group R-3m, lies 9 meV per atom below the crystal."]}, "run_times": {"this_property": ["Our DFT code, r²SCAN single point, 2 runs (7 atoms): 5 s (49 k-points) and 11 s (196 k-points) on 4 vCPUs (AMD EPYC).", "Our DFT code, r²SCAN single point with band energies, 7 runs (7 atoms): from 9 s (100 k-points, bands at 4 k-points) to 18 s (121 k-points, bands at 88 k-points) on 4 vCPUs (AMD EPYC), summing to 84 s.", "Our DFT code, HSE06 single point with band energies, 2 runs (7 atoms, 100 k-points): 30 min (bands at 3 k-points) and 34 min (bands at 5 k-points) on 16 vCPUs (AMD EPYC).", "Our DFT code, r²SCAN DFPT permittivity and Born charges with their ground state (7 atoms, 49 k-points): 7.0 min on 4 vCPUs (AMD EPYC).", "Our DFT code, r²SCAN DFPT Γ-point phonons with their ground state (7 atoms, 49 k-points): 7.3 min on 16 vCPUs (AMD EPYC).", "pydefect, finite-size charge corrections, 14 runs: 2 to 3 s each on 4 vCPUs, summing to 37 s.", "Our DFT code, HSE06 single point of the perfect supercell for the step to the valence-band top (49 atoms, 1 k-point): 15 s on 16 vCPUs (Intel Xeon).", "Our DFT code, HSE06 single point with band edges for the step to the valence-band top (7 atoms, 98 k-points): 51 s on 16 vCPUs (Intel Xeon).", "Its runs, timed or not, include those on the perfect crystal, and the semilocal search for the defect's structures."]}}